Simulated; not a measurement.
{"formula": "Y4P2Se", "space_group": "R-3m", "property": "one free layer's structure and bands, and the energy to peel it off the crystal", "method": {"name": "r²SCAN+rVV10", "program": "dft", "known_error": "Layers with moments or a Hubbard U are all but untested against measurement, and in our tests of r²SCAN+rVV10 on others its exfoliation energies lay within the wide scatter of measurements for three crystals and 35% under the one measurement for a fourth, and of gapless layers only graphene has been compared, whose work function it put 0.3 eV too low."}, "notes": ["The layer's values leave out spin–orbit coupling.", "The free layer keeps the order of spins that it has within the crystal, though the crystal as a whole is antiferromagnetic, and no other was tried.", "r²SCAN can give a metal moments that the real one lacks, so the layer's may be false, and so may the bands that it has with them.", "The layer was relaxed with about 14 Å of vacuum between its images, keeping its symmetry, and wasn't tested for distortions or unstable vibrations. Its cell is converged to about 0.3% by its stress, with any steps made between relaxations in fixed cells.", "The space group and the ground state are the bulk crystal's, as are the sizes of the errors in the later notes, though their warnings about the method hold for the layer too.", "The remaining notes are on the crystal's structure and ground state.", "r²SCAN+rVV10 can give a metal moments that are too large, or that the real one lacks, and can choose the wrong order."], "caution": "Some of these results are doubtful; see the notes after them.", "values": {"exfoliation_energy_meV_per_Å2": 122.1, "exfoliation_energy_meV_per_atom": 237, "layer_band_gap_eV": 0.0, "layer_states_at_fermi_level_per_eV_per_atom": 0.53, "layer_work_function_eV": 3.46, "layer_magnetic_order": "ferromagnetic", "layer_net_moment_μB_per_formula_unit": 2.41, "layer_thickness_between_outermost_nuclei_Å": 9.79, "layer_strain_when_freed_percent": -0.2, "layer_spacing_in_the_crystal_Å": 12.95, "shortest_contact_between_layers_Å": 3.82}, "structure": {"free_layer": {"layer_group_in_its_standard_setting": "p-3m1", "cell": {"a": 3.953, "b": 3.953, "gamma": 120.0}, "columns": ["element", "x", "y", "height_Å", "moment_within_its_sphere_μB"], "atoms": [["Y", 0.0, 0.0, -4.893, 0.22], ["Y", 0.3333, 0.6667, -1.825, 0.03], ["Y", 0.6667, 0.3333, 1.825, 0.03], ["Y", 0.0, 0.0, 4.893, 0.22], ["P", 0.6667, 0.3333, -3.384, 0.01], ["P", 0.3333, 0.6667, 3.384, 0.01], ["Se", 0.0, 0.0, 0.0, 0.01]], "relaxed_in": "r²SCAN+rVV10"}, "bulk_crystal": {"cell": {"a": 3.962, "c": 38.862}, "sites": [["Y", "6c", 0, 0, 0.1273], ["Y", "6c", 0, 0, 0.2864], ["P", "6c", 0, 0, 0.4199], ["Se", "3a", 0, 0, 0]], "relaxed_in": "r²SCAN+rVV10", "starting_structure": "a calculated one from the Alexandria database"}}, "ground_state": {"method": "r²SCAN+rVV10", "program": "dft", "energy_above_hull_meV_per_atom": 41, "magnetic_order": "antiferromagnetic"}, "notes_on_the_results": {"notes": ["The shortest contact between the crystal's layers is Y–Y, which may be partly a chemical bond, unlike those in the van der Waals crystals of our tests."]}, "run_times": {"this_property": ["r²SCAN+rVV10 single point, 6 runs (spin-polarised): from 10 s (7 atoms, 196 k-points, cell with vacuum) to 2.5 min (14 atoms, 588 k-points) on 16 vCPUs (AMD EPYC), summing to 6.2 min.", "r²SCAN+rVV10 relaxation in a fixed cell, 3 runs (7 atoms, 196 k-points, spin-polarised, cell with vacuum, 4 steps): 16 to 25 s each on 16 vCPUs (AMD EPYC), summing to 59 s.", "r²SCAN+rVV10 single point with band energies (7 atoms, 196 k-points, bands at 121 k-points, spin-polarised, cell with vacuum): 20 s on 16 vCPUs (AMD EPYC).", "Together these used 2.0 vCPU-hours."]}}